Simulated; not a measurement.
{"material": "amorphous SiO₂/largely crystalline HfO₂ with an oxide layer of 50% Ba and 50% Pa", "family": "dipole layers between amorphous silica and largely crystalline hafnia", "design": {"dopant": "Ba", "codopant": "Pa", "share": 50}, "added_cations_1e14_per_cm2": {"Ba": 3.63, "Pa": 3.63}, "method": "Learned potentials made this structure. NEP89 quenched the two films, and PET-MAD relaxed them, and then, with every mass set to 25 u, melted the middle of the stack at 5000 K, held it at 3200 K for 4.5 ps, cooled it to 1400 K in 9 ps and then to 100 K, and relaxed it. r²SCAN at 500 eV (PAW, Γ point, dipole correction) then relaxed it for up to 12 steps, towards 0.12 eV/Å. Atoms tagged 0 stayed where the potentials put them, and those tagged 2 moved as one body. The undoped stacks' and crystalline oxides' values were calculated beforehand in the DFT code, with the same PAW files. A threshold shift is the vacuum step of a blank, which is the same stack with a layer of HfO₂, less this stack's.", "check_against_measurements": "This method missed its check: for six elements, differences between mean shifts were 0.32 V off, where 0.25 was allowed and predicting no change gives 0.44. That supports a large change's direction, and not its size. The other quantities are unchecked. No measured shift was compared for Ba. No measured shift was compared for Pa.", "limits": "There is no silicon channel, gate metal or fixed charge, and the layer was put at the interface by hand. The potentials have no explicit long-range electrostatics. PET-MAD's energies favour large dipoles more than r²SCAN's do, so it probably exaggerates differences between layers. The slab's free faces can set its gap. The melt's height is fixed by an assumed volume for each oxide, which the added thickness mostly repeats.", "note": "This is one small glass. Its step scatters from glass to glass by 0.6 to 1.2 V, depending on the layer, so only the mean of many is a prediction. A state's shares are as the DFT code divides it among the atoms, and another division would give other shares.", "zero_of_the_shifts": "The blank only adds HfO₂ to HfO₂, which should shift nothing, yet its vacuum step lies 0.26 ± 0.05 V from that of the stack with no layer, for an unknown cause. So the zero of these shifts is unsure by about that much, and those from the blank were mostly more negative than the measured ones.", "threshold_shift_of_all_cells_V": {"mean": -0.665, "standard_error": 0.073, "cells": 128, "mean_from_the_stack_with_no_layer": -0.401}, "r2SCAN": {"vacuum_step_hafnia_less_silica_eV": -0.452, "slab_gap_eV": 3.188, "highest_filled_state_shares": {"Si": 0.0, "O": 0.95, "Hf": 0.05, "Ba": 0.0, "Pa": 0.0}, "lowest_empty_state_shares": {"Si": 0.0, "O": 0.09, "Hf": 0.0, "Ba": 0.0, "Pa": 0.9}, "threshold_shift_V": -1.343, "largest_force_left_eV_per_angstrom": 0.095, "dopants": {"Ba": {"effective_coordination_number": 5.94, "oxygen_bond_angstrom": 2.725, "share_of_its_oxygens_on_Si": 0.48, "share_of_its_oxygens_on_Hf": 0.62}, "Pa": {"effective_coordination_number": 5.49, "oxygen_bond_angstrom": 2.18, "share_of_its_oxygens_on_Si": 0.14, "share_of_its_oxygens_on_Hf": 0.77}}, "Si_O_Si_bridges": 43, "oxygens_on_one_Si": 10, "O_O_bonds": 0}, "structure_from_the_learned_potentials": {"cell_angstrom": [10.5, 10.5, 30.0], "elements": "Si O O Si O O Si O O O O O O O O O O O Si Si O Si O O O O Si Si O O Si O O Si Si O Si O Si Si O O O O Si Si O O O O O O O Si Si O O O Si Si Si O O Si O O O Si O O O Si O O O O Hf O O O O Hf O O O O Hf O O O O O O Hf O Hf O O Hf O O O O Hf Hf Hf Hf Hf O Hf Hf Hf Hf O Hf Hf Hf O Hf O O O O Hf O Hf O O O O O O O O O O Hf O O Hf O Hf O O O O O Ba O O Pa O O Ba O O Pa Ba O Pa O O Pa Ba O O", "tags": "0010011010001101100100001001101110110010011110000110110111001001011101011112112111121122221212222122122211212111212211221112211122121222112221121111111111111111111111", "positions_angstrom": [[9.808, 4.388, 6.13], [6.827, 3.411, 7.924], [5.683, 9.359, 16.981], [0.954, 9.727, 6.578], [6.502, 7.398, 5.582], [4.554, 6.879, 10.263], [2.992, 4.521, 9.378], [2.878, 5.903, 8.486], [8.124, 7.276, 9.956], [0.759, 0.532, 5.592], [5.803, 4.938, 6.134], [9.678, 7.114, 7.586], [4.348, 1.6, 12.189], [5.978, 2.202, 10.198], [9.866, 4.404, 7.745], [3.426, 8.632, 9.034], [8.945, 1.978, 12.22], [4.779, 7.23, 7.419], [6.358, 0.833, 6.566], [9.636, 1.464, 10.86], [8.28, 4.0, 5.736], [10.03, 7.358, 6.023], [0.396, 3.266, 5.638], [7.738, 0.859, 7.465], [6.726, 4.727, 10.084], [0.888, 8.255, 5.897], [6.811, 3.658, 6.328], [3.764, 0.922, 13.552], [2.681, 9.605, 11.274], [4.859, 0.7, 7.282], [10.357, 4.087, 9.241], [2.089, 8.365, 14.65], [5.162, 10.135, 10.542], [3.263, 0.778, 7.716], [5.918, 3.533, 9.264], [3.299, 4.838, 10.969], [3.914, 7.117, 8.762], [10.159, 9.804, 7.6], [5.61, 1.052, 11.294], [6.037, 6.415, 6.777], [4.265, 3.652, 8.743], [2.432, 6.991, 12.227], [6.778, 0.559, 12.266], [1.484, 3.965, 9.29], [3.752, 6.288, 11.584], [0.844, 1.93, 6.443], [7.196, 6.24, 7.936], [6.655, 10.052, 5.585], [10.175, 5.834, 5.456], [2.837, 8.691, 17.315], [9.536, 5.195, 10.104], [2.39, 1.992, 7.006], [2.128, 0.629, 13.29], [3.642, 9.868, 10.032], [7.415, 8.677, 5.979], [6.683, 2.451, 14.782], [9.903, 2.765, 9.991], [3.189, 0.764, 9.321], [9.21, 0.554, 8.112], [8.287, 7.394, 8.354], [1.405, 7.594, 13.38], [6.299, 2.237, 5.721], [8.869, 8.301, 5.335], [1.466, 10.236, 12.089], [10.222, 1.77, 7.642], [7.944, 5.906, 12.086], [0.496, 0.661, 11.241], [5.258, 6.171, 14.271], [7.6, 8.695, 7.622], [8.944, 0.472, 9.727], [2.43, 9.941, 7.246], [8.029, 5.666, 10.538], [4.379, 0.11, 19.033], [0.814, 5.404, 18.887], [6.244, 5.347, 20.963], [6.215, 8.921, 24.654], [6.299, 4.033, 19.212], [9.651, 1.674, 14.923], [2.716, 8.924, 24.656], [9.734, 2.628, 20.879], [7.837, 8.122, 18.826], [7.949, 1.261, 13.842], [9.708, 0.11, 20.923], [4.461, 6.518, 22.651], [9.684, 7.846, 20.666], [6.259, 7.916, 20.768], [4.46, 2.52, 24.228], [9.713, 6.482, 24.613], [0.963, 9.243, 22.843], [2.713, 3.669, 24.665], [8.018, 5.424, 19.007], [6.211, 1.227, 24.599], [2.69, 7.854, 20.801], [2.714, 10.358, 23.122], [0.955, 1.272, 22.643], [6.215, 10.358, 23.126], [4.459, 1.268, 22.642], [1.043, 0.102, 18.986], [9.714, 10.362, 23.129], [9.715, 8.926, 24.66], [8.613, 9.889, 14.198], [4.464, 9.241, 22.837], [7.964, 1.271, 22.646], [4.465, 7.774, 24.232], [0.966, 1.473, 20.505], [7.97, 1.495, 20.517], [0.961, 2.52, 24.233], [2.744, 9.264, 19.346], [6.208, 3.669, 24.655], [0.964, 6.708, 20.519], [7.933, 6.782, 20.537], [9.698, 4.051, 19.451], [7.966, 7.774, 24.233], [4.588, 5.403, 18.996], [6.211, 5.109, 23.132], [2.712, 5.11, 23.138], [4.499, 6.716, 20.554], [0.82, 2.851, 18.898], [0.964, 7.776, 24.238], [9.711, 1.23, 24.603], [0.996, 8.025, 18.916], [2.688, 0.104, 20.999], [4.601, 2.765, 18.864], [9.713, 5.112, 23.139], [7.966, 6.52, 22.65], [5.03, 3.263, 15.788], [3.173, 4.032, 16.885], [6.197, 0.103, 20.945], [7.964, 3.994, 22.846], [7.967, 9.243, 22.84], [2.726, 2.607, 20.644], [2.714, 6.481, 24.609], [8.066, 2.904, 18.993], [2.709, 1.227, 24.593], [0.962, 3.996, 22.851], [6.216, 6.478, 24.603], [6.115, 9.401, 19.238], [6.232, 2.613, 20.738], [4.459, 3.991, 22.84], [7.961, 2.523, 24.232], [9.711, 3.671, 24.665], [4.478, 1.481, 20.511], [9.91, 9.091, 16.803], [0.959, 6.523, 22.655], [6.844, 6.362, 14.5], [2.686, 5.343, 20.915], [0.64, 8.958, 12.706], [7.095, 8.376, 12.481], [4.518, 8.089, 19.077], [4.516, 9.981, 13.792], [3.953, 9.386, 15.823], [4.526, 7.227, 15.278], [6.182, 4.131, 17.14], [8.916, 4.748, 13.931], [9.745, 5.335, 21.019], [3.941, 1.696, 14.947], [0.11, 10.299, 15.166], [6.616, 6.786, 17.02], [1.782, 0.259, 15.995], [9.706, 9.354, 18.939], [4.717, 4.68, 14.52], [0.399, 6.506, 13.979], [2.79, 4.008, 18.9], [1.524, 6.626, 16.569], [7.884, 0.17, 18.95], [4.918, 6.479, 12.69]]}, "structure_after_r2SCAN": {"cell_angstrom": [10.5, 10.5, 30.0], "elements": "Si O O Si O O Si O O O O O O O O O O O Si Si O Si O O O O Si Si O O Si O O Si Si O Si O Si Si O O O O Si Si O O O O O O O Si Si O O O Si Si Si O O Si O O O Si O O O Si O O O O Hf O O O O Hf O O O O Hf O O O O O O Hf O Hf O O Hf O O O O Hf Hf Hf Hf Hf O Hf Hf Hf Hf O Hf Hf Hf O Hf O O O O Hf O Hf O O O O O O O O O O Hf O O Hf O Hf O O O O O Ba O O Pa O O Ba O O Pa Ba O Pa O O Pa Ba O O", "tags": "0010011010001101100100001001101110110010011110000110110111001001011101011112112111121122221212222122122211212111212211221112211122121222112221121111111111111111111111", "positions_angstrom": [[9.808, 4.388, 6.13], [6.827, 3.411, 7.924], [5.652, 8.639, 16.941], [0.954, 9.727, 6.578], [6.502, 7.398, 5.582], [4.53, 6.839, 10.276], [2.978, 4.499, 9.33], [2.878, 5.903, 8.486], [8.146, 7.238, 9.95], [0.759, 0.532, 5.592], [5.803, 4.938, 6.134], [9.678, 7.114, 7.586], [4.44, 1.287, 12.316], [5.944, 2.171, 10.252], [9.866, 4.404, 7.745], [3.438, 8.627, 8.994], [8.996, 1.947, 12.227], [4.779, 7.23, 7.419], [6.358, 0.833, 6.566], [9.704, 1.404, 10.887], [8.28, 4.0, 5.736], [10.03, 7.358, 6.023], [0.396, 3.266, 5.638], [7.738, 0.859, 7.465], [6.705, 4.7, 10.087], [0.888, 8.255, 5.897], [6.811, 3.658, 6.328], [3.862, 0.416, 13.572], [2.683, 9.516, 11.224], [4.859, 0.7, 7.282], [10.364, 4.036, 9.233], [1.98, 8.055, 14.706], [5.189, 10.079, 10.47], [3.263, 0.778, 7.716], [5.909, 3.496, 9.281], [3.257, 4.739, 10.924], [3.914, 7.117, 8.762], [10.159, 9.804, 7.6], [5.69, 0.925, 11.303], [6.037, 6.415, 6.777], [4.265, 3.652, 8.743], [2.492, 6.883, 12.231], [6.907, 0.386, 12.191], [1.487, 3.947, 9.178], [3.766, 6.144, 11.565], [0.844, 1.93, 6.443], [7.196, 6.24, 7.936], [6.655, 10.052, 5.585], [10.175, 5.834, 5.456], [2.862, 8.0, 17.297], [9.506, 5.102, 10.109], [2.39, 1.992, 7.006], [2.198, 0.306, 13.366], [3.654, 9.845, 10.009], [7.415, 8.677, 5.979], [6.792, 2.095, 14.704], [10.068, 2.698, 10.044], [3.187, 0.75, 9.32], [9.21, 0.554, 8.112], [8.287, 7.394, 8.354], [1.389, 7.348, 13.357], [6.299, 2.237, 5.721], [8.869, 8.301, 5.335], [1.472, 10.034, 12.119], [10.222, 1.77, 7.642], [7.932, 5.859, 12.08], [0.486, 0.515, 11.344], [5.198, 5.749, 14.262], [7.6, 8.695, 7.622], [8.98, 0.474, 9.724], [2.43, 9.941, 7.246], [8.018, 5.636, 10.53], [4.414, -0.802, 19.057], [0.902, 4.461, 18.834], [6.3, 4.41, 20.965], [6.26, 7.949, 24.651], [6.34, 3.106, 19.242], [9.842, 1.283, 14.913], [2.762, 7.951, 24.653], [9.77, 1.7, 20.876], [7.86, 7.193, 18.794], [8.132, 0.994, 13.816], [9.738, -0.829, 20.903], [4.506, 5.546, 22.649], [9.727, 6.909, 20.623], [6.295, 6.982, 20.754], [4.505, 1.548, 24.225], [9.758, 5.51, 24.61], [1.008, 8.27, 22.84], [2.758, 2.696, 24.663], [8.058, 4.492, 18.999], [6.256, 0.255, 24.596], [2.729, 6.913, 20.793], [2.759, 9.386, 23.12], [1.0, 0.3, 22.64], [6.26, 9.386, 23.123], [4.504, 0.295, 22.64], [1.084, -0.848, 19.045], [9.76, 9.39, 23.126], [9.76, 7.953, 24.658], [8.69, 9.601, 14.185], [4.509, 8.268, 22.834], [8.009, 0.299, 22.644], [4.51, 6.802, 24.23], [1.004, 0.541, 20.521], [8.007, 0.565, 20.531], [1.006, 1.548, 24.23], [2.773, 8.348, 19.357], [6.253, 2.697, 24.653], [1.011, 5.752, 20.493], [7.969, 5.832, 20.527], [9.743, 3.104, 19.43], [8.011, 6.802, 24.23], [4.636, 4.498, 19.024], [6.256, 4.136, 23.129], [2.757, 4.137, 23.136], [4.536, 5.803, 20.563], [0.853, 1.898, 18.893], [1.009, 6.804, 24.235], [9.756, 0.257, 24.601], [1.047, 7.08, 18.878], [2.742, -0.832, 21.01], [4.614, 1.882, 18.886], [9.758, 4.14, 23.136], [8.012, 5.548, 22.648], [5.068, 2.711, 15.738], [3.246, 3.358, 16.864], [6.231, -0.835, 20.955], [8.009, 3.022, 22.843], [8.012, 8.271, 22.838], [2.749, 1.671, 20.616], [2.759, 5.509, 24.606], [8.099, 1.967, 18.994], [2.754, 0.255, 24.591], [1.008, 3.023, 22.848], [6.262, 5.506, 24.601], [6.165, 8.508, 19.257], [6.27, 1.676, 20.749], [4.504, 3.019, 22.838], [8.007, 1.55, 24.23], [9.756, 2.699, 24.662], [4.506, 0.564, 20.528], [9.967, 8.626, 16.815], [1.004, 5.551, 22.652], [6.758, 6.004, 14.568], [2.715, 4.396, 20.87], [0.661, 8.728, 12.686], [6.954, 8.188, 12.684], [4.556, 7.166, 19.041], [4.512, 9.426, 13.716], [3.921, 8.913, 15.892], [4.307, 6.712, 15.231], [6.212, 3.31, 17.177], [8.889, 4.532, 13.82], [9.808, 4.395, 20.992], [4.121, 1.022, 15.048], [0.191, 9.872, 15.26], [6.301, 5.935, 17.144], [1.895, -0.236, 16.129], [9.738, 8.415, 18.971], [4.756, 4.227, 14.554], [0.429, 6.171, 13.843], [2.808, 3.096, 18.901], [1.8, 5.865, 16.417], [7.912, -0.762, 18.981], [4.926, 6.08, 12.674]]}, "run_times": ["melt and quench of 2 cells with the learned potential PET-MAD, 64 runs (166 atoms): 2,533 to 7,048 s each on 4 vCPUs (AMD EPYC, Intel Xeon).", "r²SCAN relaxation, 128 runs (166 atoms): 292 to 1,799 s each on 16 vCPUs (AMD EPYC, Intel Xeon).", "HSE06 single point, 4 runs (166 atoms): 450 to 884 s each on 16 vCPUs (AMD EPYC, Intel Xeon)."]}